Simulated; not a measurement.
{"formula": "YbAsO4", "space_group": "I4_1/amd", "property": "effective masses", "method": {"name": "r²SCAN without spin–orbit coupling or phonons, as the bare bands' conductivity masses, averaged over each edge's carriers at 300 K", "program": "The DFT code and BoltzTraP2 26.3.1"}, "notes": ["A carrier's mass is the harmonic mean over directions.", "The distance to the next band is the least at one k-point, among the states within 0.1 eV of the edge.", "The masses are averaged over magnetic domains.", "Spin–orbit coupling on its heavy atoms can change the masses markedly.", "The moments are held in their order, which a real crystal may have lost at 300 K. Another order, even of nearly the same energy, can halve or double a heavy mass.", "Values are capped at 50 mₑ. A heavier mass is only rough, and the interpolation's noise can make it far too light.", "The remaining notes are on the crystal's structure and ground state.", "r²SCAN binds trivalent Yb too weakly, by about 0.6 eV for each Yb atom beyond its usual error, and divalent YbCl₂ by 0.4, in our tests against measurement. It also puts Yb's filled 4f levels too high, which narrows the gap of a compound of divalent Yb or closes it.", "Beside the open 4f shell of trivalent Ce, Eu or Yb, the gap in r²SCAN usually opens at the 4f levels, and was 4 to 8 times too narrow in our tests on five oxides.", "With spin–orbit coupling a gap in r²SCAN is usually too narrow, so it needn't be nearer the real one than the gap without.", "r²SCAN can choose the wrong magnetic order, or give one to a crystal that really has none."], "caution": "Some of these results are doubtful; see the notes after them.", "structure": {"origin_choice": 2, "cell": {"a": 6.985, "c": 6.245}, "sites": [["Yb", "4a", 0, 0.75, 0.125], ["As", "4b", 0, 0.25, 0.375], ["O", "16h", 0, 0.0676, 0.198]], "relaxed_in": "r²SCAN", "starting_structure": "a measured one from the Crystallography Open Database"}, "values": {"electron_mass_mₑ": "over 50", "electron_masses_by_direction_mₑ": {"in the ab plane": "over 50", "along c": 49}, "electron_density_of_states_mass_mₑ": 36, "effective_density_of_conduction_states_at_300_K_per_cm3": 5.5e+21, "distance_to_the_next_conduction_band_of_its_spin_eV": 0.0, "hole_mass_mₑ": 14, "hole_masses_by_direction_mₑ": {"in the ab plane": 20, "along c": 9.1}, "hole_density_of_states_mass_mₑ": 13, "effective_density_of_valence_states_at_300_K_per_cm3": 1.2e+21, "distance_to_the_next_valence_band_of_its_spin_eV": 0.0}, "ground_state": {"method": "r²SCAN", "program": "dft", "energy_above_hull_meV_per_atom": 0, "magnetic_order": "antiferromagnetic", "kind_of_order_is_decided_in_this_method": false}, "notes_on_the_results": {"notes": ["Electrons: 170 mₑ in the ab plane and 48.8 along c, with a harmonic mean of 92. Their density-of-states mass, with all bands and valleys, is 36.2 mₑ. At the edge's own wavevector, the next band of its spin lies 0.03 eV higher. Among the states within 0.1 eV of the edge, that vertical distance falls to zero.", "HSE06 puts a band edge in another valley, so the masses may differ from these.", "The gap of these bands, 0.95 eV, is well under HSE06's, 5.02, so their edges may be other states than the real ones, or have other shapes.", "The magnetic cell is twice as large as the crystal's primitive cell. That folds the bands, so the next band can be the same one, brought from another wavevector.", "The remaining notes are on the crystal's structure and ground state.", "The magnetic order is undecided, since the states that were compared may fill their orbitals differently."], "on_the_method": {"known_error": "We have no test on magnets or on bands as narrow as its electrons' and holes', whose masses depend strongly on the functional, and whose real carriers often hop as small polarons."}}, "run_times": {"this_property": ["r²SCAN single point with band energies, 6 runs (24 atoms, 128 k-points, spin-polarised): from 3.0 min (bands at 55 k-points) to 7.2 min (bands at 223 k-points) on 16 vCPUs (AMD EPYC), summing to 28 min.", "BoltzTraP2, band interpolation and Boltzmann transport (24 atoms, 22 bands, 314 irreducible k-points): 9 s on 4 vCPUs (Intel Xeon).", "Together these used 7.5 vCPU-hours."]}}